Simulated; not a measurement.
{"formula": "Rb2CeSnTe4", "space_group": "P2/m", "property": "band gap", "method": {"name": "HSE06, without phonons or spin–orbit coupling", "program": "dft", "known_error": "In our tests HSE06 left no gap in two magnets that are measured to have one of about 1 eV or more."}, "notes": ["The calculation keeps the crystal's symmetry, so it could miss a gap that needs orbitals or charges to order, or atoms to pair.", "The remaining notes are on the crystal's structure and ground state.", "r²SCAN leaves the 4f electron of trivalent Ce at the Fermi level, which can make an insulator a metal. A partly filled 4f shell has several states in r²SCAN, and a calculation can end in one that is up to 0.1 eV per atom above the lowest.", "r²SCAN+rVV10 can give a metal moments that are too large, or that the real one lacks, and can choose the wrong order."], "caution": "Some of these results are doubtful; see the notes after them.", "structure": {"cell": {"a": 7.991, "b": 4.535, "c": 8.827, "beta": 107.04}, "sites": [["Rb", "1a", 0, 0, 0], ["Rb", "1e", 0.5, 0.5, 0], ["Ce", "1f", 0, 0.5, 0.5], ["Sn", "1g", 0.5, 0, 0.5], ["Te", "2m", 0.2386, 0, 0.7042], ["Te", "2n", 0.2696, 0.5, 0.2994]], "relaxed_in": "r²SCAN+rVV10", "starting_structure": "a calculated one from the Alexandria database"}, "values": {"band_gap_eV": 0.0}, "ground_state": {"method": "r²SCAN+rVV10", "program": "dft", "energy_above_hull_meV_per_atom": 57, "band_gap_eV": 0.0, "band_gap_with_spin_orbit_eV": 0.0, "magnetic_order": "ferromagnetic", "kind_of_order_is_decided_in_this_method": false}, "notes_on_the_results": {"notes": ["It isn't counted as a half-metal in HSE06: the majority spin has a gap of 1.64 eV, but the Fermi level lies at or beyond its lower edge.", "HSE06's state is the lower of two that were found with the d or f orbitals filled differently, by 8 meV per atom.", "The remaining notes are on the crystal's structure and ground state.", "The magnetic order is undecided, since the lowest states are too close to rank with confidence.", "Spin–orbit coupling takes the ground state's density of states at the Fermi level from 1.12 to 0.58 per eV per atom. So large a change may come from a sharp peak, and is then unreliable."]}, "run_times": {"this_property": ["HSE06 single point with band energies, 2 runs (8 atoms, 50 k-points, bands at 16 k-points, spin-polarised): 26 to 29 min each on 16 vCPUs (Intel Xeon).", "PBEsol+U single point, 2 runs (8 atoms, 12 k-points, spin-polarised): 13 to 93 s each on 4 vCPUs (Intel Xeon).", "PBEsol+U search for the lowest filling of the orbitals (8 atoms, 12 k-points, spin-polarised, light settings): 31 s on 4 vCPUs (Intel Xeon).", "Together these used 15 vCPU-hours."]}}